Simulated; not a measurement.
{"series": "Ru–Cl pairs in conductors", "what_changes": "the host", "about": "These values are gathered from the members' own records, and the series may have further members that aren't given here. A pair of members is compared in the methods that have both. The methods disagree on it if two put it in opposite orders, each by more than any stated margin, and it's otherwise too close to tell if one is within that margin. Signs are counted likewise. A percentage is null where the mean size is within the margin. Agreement between methods doesn't show that they're right.", "quantities": [{"quantity": "the greatest binding energy among the forms calculated, positive where the two attract, in eV", "methods_and_checks": ["Plane-wave PAW DFT in VASP 6.6.1, at 0 K and with no zero-point energy, in one periodic supercell of the ideal crystal. The learned potential PET-MAD proposed starts, and r²SCAN relaxed them. PBEsol and RPBE are single points on those structures, scaled to each one's own volume, and might themselves prefer others. All three share r²SCAN's corrections for a denser k-mesh and for elastic images. Against five measured pairs of substitutional metals in Cu and Ag, r²SCAN's mean error is 0.03 eV (29%), and it missed our mark on their differences, so close members may be out of order. It binds six measured pairs with interstitial guests in Nb and Ta 8 to 80% too weakly, which met our mark for two interstitials, and missed it for an interstitial with a substitutional guest. Compounds haven't been checked. In three tests in Al and Cu, a larger cell moved r²SCAN's values by 0.001 to 0.08 eV (2 to 60%)."], "members": [{"member": "Cu, with Ru (in place of Cu) and Cl (in place of Cu)", "note": "r²SCAN's are 4.49 Å apart. Its own record lists doubts.", "r²SCAN": 0.078, "PBEsol": 0.076, "RPBE": 0.07}, {"member": "Mo, with Ru (in place of Mo) and Cl (in place of Mo)", "note": "r²SCAN's are 3.06 Å apart.", "r²SCAN": 0.377, "PBEsol": 0.327, "RPBE": 0.32}], "agreement": {"margin": 0.02, "all methods": {"on_each_member's_sign": {"agree": 2, "disagree": 0}, "on_each_pair's_order": {"agree": 1, "disagree": 0}}, "PBEsol against r²SCAN": {"on_each_member's_sign": {"agree": 2, "disagree": 0}, "on_each_pair's_order": {"agree": 1, "disagree": 0}, "mean_difference": -0.026, "mean_absolute_difference_as_percent_of_the_mean_size": 11.4, "mean_absolute_difference_in_changes_between_members_as_percent_of_their_mean_size": 16.1}, "RPBE against r²SCAN": {"on_each_member's_sign": {"agree": 2, "disagree": 0}, "on_each_pair's_order": {"agree": 1, "disagree": 0}, "mean_difference": -0.0325, "mean_absolute_difference_as_percent_of_the_mean_size": 14.3, "mean_absolute_difference_in_changes_between_members_as_percent_of_their_mean_size": 16.4}}}, {"quantity": "the binding energy of the closest form calculated (r²SCAN's lowest of any within 0.15 Å of the least distance), positive where the two attract, in eV", "methods_and_checks": ["Plane-wave PAW DFT in VASP 6.6.1, at 0 K and with no zero-point energy, in one periodic supercell of the ideal crystal. The learned potential PET-MAD proposed starts, and r²SCAN relaxed them. PBEsol and RPBE are single points on those structures, scaled to each one's own volume, and might themselves prefer others. All three share r²SCAN's corrections for a denser k-mesh and for elastic images. Against five measured pairs of substitutional metals in Cu and Ag, r²SCAN's mean error is 0.03 eV (29%), and it missed our mark on their differences, so close members may be out of order. It binds six measured pairs with interstitial guests in Nb and Ta 8 to 80% too weakly, which met our mark for two interstitials, and missed it for an interstitial with a substitutional guest. Compounds haven't been checked. In three tests in Al and Cu, a larger cell moved r²SCAN's values by 0.001 to 0.08 eV (2 to 60%)."], "members": [{"member": "Cu, with Ru (in place of Cu) and Cl (in place of Cu)", "note": "r²SCAN's are 2.38 Å apart. Its own record lists doubts.", "r²SCAN": -0.004, "PBEsol": 0.021, "RPBE": -0.029}, {"member": "Mo, with Ru (in place of Mo) and Cl (in place of Mo)", "note": "r²SCAN's are 3.06 Å apart.", "r²SCAN": 0.377, "PBEsol": 0.327, "RPBE": 0.32}], "agreement": {"margin": 0.02, "all methods": {"on_each_member's_sign": {"agree": 1, "disagree": 1}, "on_each_pair's_order": {"agree": 1, "disagree": 0}}, "PBEsol against r²SCAN": {"on_each_member's_sign": {"agree": 1, "disagree": 0, "too_close_to_tell": 1}, "on_each_pair's_order": {"agree": 1, "disagree": 0}, "mean_difference": -0.0125, "mean_absolute_difference_as_percent_of_the_mean_size": 19.7, "mean_absolute_difference_in_changes_between_members_as_percent_of_their_mean_size": 19.7}, "RPBE against r²SCAN": {"on_each_member's_sign": {"agree": 1, "disagree": 0, "too_close_to_tell": 1}, "on_each_pair's_order": {"agree": 1, "disagree": 0}, "mean_difference": -0.041, "mean_absolute_difference_as_percent_of_the_mean_size": 21.5, "mean_absolute_difference_in_changes_between_members_as_percent_of_their_mean_size": 8.4}}}]}